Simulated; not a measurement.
{"formula": "CaLa3Mn4O10", "space_group": "Pc", "property": "orbital make-up of the electronic states", "method": {"name": "r²SCAN+U (U = 1.7 eV on Mn), with Löwdin's projections of the states", "program": "our DFT code", "known_error": "In our tests on eleven compounds of Cr to Ni, VASP's U, which acts on other orbitals than our DFT code's, gave the d states 1 to 9 points more of the valence edge, in one made the lowest empty state another band's, and moved the d states' centre up by up to 0.4 eV and the anion's p down by up to 0.6 in the five where those were compared, while another choice of orbitals often changes a share by 10 to 60% of itself."}, "notes": ["Our DFT code projects the states on free atoms' orbitals, made orthogonal by Löwdin's method, and our own script averages over energy, so counts and shares are approximate.", "A shell's centre is the mean energy of the middle 80% of its filled states, over all its element's atoms, and its marks are the means around their 10% and 90% points. Its count includes its share of the bonds, so a formally empty shell has one too.", "What a shell has below the lowest energy that is counted, as in the 2s bands of N, O and F, is left out, so its count can be short.", "Energies are from the valence-band top, and states are counted down to −12 eV. A shell may have gaps between its marks, so its centre is a mean and needn't be a level. Weight in a distant band can pull a mark far out, and the centre too.", "The U lowers the filled states of the shell that it acts on and raises the empty ones, so these figures depend on its size.", "The shares of the highest filled and the lowest empty state are means over any states that are degenerate with them. Those within 0.3 eV can differ, since a flatter band nearby can outweigh that state.", "The rest of the states lies in shells that aren't named, such as most elements' outer s, or in no orbital, as between the atoms. Most metals' empty p shells aren't projected on, so their neighbours' counts and shares take in part of that weight.", "The empty d shell of Ca is projected on for the shares, and not for the counts.", "The d shells of Ca and La are wide enough to take in part of the neighbours' states, so their weight in the filled states can be too high.", "The f shell of La is empty in the free atom, so its count is mixed in from other states, and its weight in the filled states depends much on the projection.", "The remaining notes are on the crystal's structure and ground state.", "In our tests on oxides, the gap in r²SCAN with a U missed measured ones by 0.5 eV on average, and was about as often too wide as too narrow.", "r²SCAN+U can choose the wrong magnetic order, or give one to a crystal that really has none."], "caution": "The crystal's structure or ground state is in some doubt; see the notes after the results.", "structure": {"cell": {"a": 5.644, "b": 5.545, "c": 16.963, "beta": 108.89}, "sites": [["Ca", "2a", -0.0085, 0.2154, -0.0009], ["La", "2a", 0.2523, 0.22, 0.2684], ["La", "2a", 0.4599, 0.2771, 0.5006], ["La", "2a", 0.735, 0.2768, 0.7762], ["Mn", "2a", 0.0632, 0.3012, 0.6336], ["Mn", "2a", 0.3628, 0.2515, 0.8899], ["Mn", "2a", 0.6531, 0.2061, 0.1317], ["Mn", "2a", 0.8645, 0.2483, 0.3897], ["O", "2a", -0.0019, 0.3324, 0.1325], ["O", "2a", 0.0538, 0.0242, 0.868], ["O", "2a", 0.081, 0.2011, 0.5236], ["O", "2a", 0.1146, 0.457, 0.3664], ["O", "2a", 0.2952, 0.2259, 0.7501], ["O", "2a", 0.4109, 0.2913, 0.0203], ["O", "2a", 0.6006, 0.038, 0.3999], ["O", "2a", 0.6383, 0.2851, 0.2457], ["O", "2a", 0.6735, 0.4757, 0.9057], ["O", "2a", 0.7206, 0.1651, 0.6374]], "relaxed_in": "r²SCAN+U (U = 1.7 eV on Mn)", "starting_structure": "a calculated one from the Materials Project"}, "values": {"filled_shells": {"La 5d": {"electrons_per_atom": 1.2, "centre_eV": -4.42, "lower_mark_eV": -5.8, "upper_mark_eV": -2.5}, "La 4f": {"electrons_per_atom": 0.2, "centre_eV": -3.42, "lower_mark_eV": -5.3, "upper_mark_eV": -1.7}, "Mn 3d": {"electrons_per_atom": 5.1, "centre_eV": -3.56, "lower_mark_eV": -5.7, "upper_mark_eV": -1.3}, "O 2p": {"electrons_per_atom": 5.0, "centre_eV": -3.96, "lower_mark_eV": -5.7, "upper_mark_eV": -2.0}}, "shares_within_0.3_eV_of_the_valence_band_top_percent": {"Mn 3d": 51, "O 2p": 41, "La 5d": 1, "La 4f": 1, "the rest": 6}, "shares_within_0.3_eV_of_the_conduction_band_bottom_percent": {"Mn 3d": 50, "O 2p": 37, "La 5d": 2, "La 4f": 1, "the rest": 9}, "shares_of_the_highest_filled_state_percent": {"Mn 3d": 50, "O 2p": 45, "La 5d": 1, "La 4f": 1, "the rest": 4}, "shares_of_the_lowest_empty_state_percent": {"Mn 3d": 50, "O 2p": 36, "La 4f": 2, "La 5d": 1, "the rest": 11}}, "ground_state": {"method": "r²SCAN+U", "program": "our DFT code", "energy_above_hull_meV_per_atom": 35, "magnetic_order": "antiferromagnetic"}, "notes_on_the_results": {"notes": ["The remaining notes are on the crystal's structure and ground state.", "The electrons with a U may settle in several states, and this is the lowest that a search found in this cell."]}, "run_times": {"this_property": ["Our DFT code, r²SCAN+U single point with density of states, 2 runs (36 atoms, 90 k-points, 400-point k-mesh for the density of states, spin-polarised): 35 to 42 min each on 16 vCPUs (Intel Xeon).", "Of these, the runs added for the analysis of the shells (methods run: r²SCAN+U) used 9.4 vCPU-hours.", "Of these, the runs added for the analysis of the band edges (methods run: r²SCAN+U) used 11 vCPU-hours.", "A calculation may also rest on runs that weren't added for it."]}}